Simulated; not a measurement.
{"formula": "CsSbPoO6", "space_group": "Imma", "property": "Bader charges", "method": {"name": "r²SCAN, with Bader's analysis of the density", "program": "our DFT code", "known_error": "In our tests on over 100 crystals, our DFT code's and VASP's mean charges of an element differed by 0.01 e in the median, and by about 0.3 e at most, in perchlorates, where our DFT code's match a calculation with all the electrons."}, "notes": ["Sites are numbered by element in the order of the structure's list, and are given only where an element's atoms differ by 0.05 e or more.", "A Bader charge is not an oxidation state: in a salt it's usually smaller, and in an alloy it also counts how the atoms share the space.", "Our own script averages the atoms' charges, and gives any maximum of the density on a bond between two like atoms of a non-metal or metalloid to those atoms.", "The values leave out spin–orbit coupling.", "The remaining notes are on the crystal's structure and ground state.", "Rough estimates, from structures that learned potentials relaxed, put some other structures of this formula higher, and DFT didn't calculate them.", "Nearly all the compounds of Po from which the hull is built are copies of like elements' compounds, so a missing competing phase is likelier than usual.", "Without spin–orbit coupling, the gap in r²SCAN of a compound of Pb, Bi or Po can be far wider than the real one, as it is in PbTe and Bi₂Te₃."], "values": {"mean_charges_e": {"Cs": 0.91, "Sb": 3.13, "Po": 3.05, "O": -1.18}, "charges_of_unlike_sites_e": {"O1": -1.27, "O2": -1.11, "O3": -1.18}, "mean_basin_volumes_Å3": {"Cs": 35.5, "Sb": 8.8, "Po": 11.8, "O": 14.8}}, "structure": {"cell": {"a": 7.326, "b": 7.551, "c": 10.5}, "sites": [["Cs", "4e", 0, 0.25, 0.6143], ["Sb", "4c", 0.25, 0.25, 0.25], ["Po", "4a", 0, 0, 0], ["O", "4e", 0, 0.25, 0.3131], ["O", "4e", 0, 0.25, 0.9194], ["O", "16j", 0.2051, 0.0583, 0.1235]], "relaxed_in": "r²SCAN", "starting_structure": "a guess, made by putting other elements into another crystal's structure, with its cell estimated from like compounds, by learned potentials and a fit to DFT's volumes"}, "ground_state": {"method": "r²SCAN", "program": "our DFT code", "energy_above_hull_meV_per_atom": 26, "magnetic_order": "none"}, "run_times": {"this_property": ["Our DFT code, r²SCAN single point with Bader charges (18 atoms, 5×5×5 k-mesh): 35 s on 4 vCPUs (Intel Xeon)."]}}